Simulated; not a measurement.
{"formula": "C14H18N2OS", "space_group": "P-1", "property": "electric field gradients and quadrupole couplings", "method": {"name": "r²SCAN+rVV10", "program": "dft", "known_error": "In our tests on 74 crystals, 83 quadrupole couplings of various elements lay typically 10% from the measured ones, and within 25% four times in five, though small ones can be far off."}, "notes": ["The gradients are for atoms at rest. Vzz is the tensor's principal value of largest size. A coupling is the size of eQVzz/h, for the isotope's tabulated quadrupole moment Q (Stone, IAEA, INDC(NDS)-0833, 2021). A site's number counts its element's sites in the structure's order.", "Our tests had no ²H, and no ¹⁴N in a molecule. Where water or a CH₃, NH₃ or NH₄ group turns, a measured coupling is an average, and can be far smaller.", "The remaining notes are on the crystal's structure and ground state.", "In a crystal of molecules, the gap in r²SCAN+rVV10 was typically 35 to 45% narrower than by G₀W₀ in our tests."], "caution": "Some of these results are doubtful; see the notes after them.", "values": {"sites": {"C1": {"Vzz_1e21_V_per_m2": -3.1, "asymmetry": 0.07}, "C2": {"Vzz_1e21_V_per_m2": 4.59, "asymmetry": 0.12}, "C3": {"Vzz_1e21_V_per_m2": 1.08, "asymmetry": 0.75}, "C4": {"Vzz_1e21_V_per_m2": 2.38, "asymmetry": 0.68}, "C5": {"Vzz_1e21_V_per_m2": 1.07, "asymmetry": 0.85}, "C6": {"Vzz_1e21_V_per_m2": 2.95, "asymmetry": 0.05}, "C7": {"Vzz_1e21_V_per_m2": 0.7, "asymmetry": 0.19}, "C8": {"Vzz_1e21_V_per_m2": -3.54, "asymmetry": 0.08}, "C9": {"Vzz_1e21_V_per_m2": -2.58, "asymmetry": 0.86}, "C10": {"Vzz_1e21_V_per_m2": 0.8, "asymmetry": 0.16}, "C11": {"Vzz_1e21_V_per_m2": 2.15, "asymmetry": 0.27}, "C12": {"Vzz_1e21_V_per_m2": 2.82, "asymmetry": 0.12}, "C13": {"Vzz_1e21_V_per_m2": 2.01, "asymmetry": 0.25}, "C14": {"Vzz_1e21_V_per_m2": 2.93, "asymmetry": 0.12}, "H1": {"Vzz_1e21_V_per_m2": 2.77, "asymmetry": 0.04, "isotope": "2H", "quadrupole_coupling_size_MHz": 0.191, "highest_NQR_line_MHz": 0.145}, "H2": {"Vzz_1e21_V_per_m2": 2.7, "asymmetry": 0.08, "isotope": "2H", "quadrupole_coupling_size_MHz": 0.186, "highest_NQR_line_MHz": 0.143}, "H3": {"Vzz_1e21_V_per_m2": 2.8, "asymmetry": 0.07, "isotope": "2H", "quadrupole_coupling_size_MHz": 0.194, "highest_NQR_line_MHz": 0.148}, "H4": {"Vzz_1e21_V_per_m2": 2.93, "asymmetry": 0.2, "isotope": "2H", "quadrupole_coupling_size_MHz": 0.203, "highest_NQR_line_MHz": 0.162}, "H5": {"Vzz_1e21_V_per_m2": 2.71, "asymmetry": 0.07, "isotope": "2H", "quadrupole_coupling_size_MHz": 0.188, "highest_NQR_line_MHz": 0.144}, "H6": {"Vzz_1e21_V_per_m2": 2.8, "asymmetry": 0.03, "isotope": "2H", "quadrupole_coupling_size_MHz": 0.193, "highest_NQR_line_MHz": 0.146}, "H7": {"Vzz_1e21_V_per_m2": 2.77, "asymmetry": 0.03, "isotope": "2H", "quadrupole_coupling_size_MHz": 0.191, "highest_NQR_line_MHz": 0.145}, "H8": {"Vzz_1e21_V_per_m2": 2.89, "asymmetry": 0.09, "isotope": "2H", "quadrupole_coupling_size_MHz": 0.199, "highest_NQR_line_MHz": 0.154}, "H9": {"Vzz_1e21_V_per_m2": 2.78, "asymmetry": 0.03, "isotope": "2H", "quadrupole_coupling_size_MHz": 0.192, "highest_NQR_line_MHz": 0.146}, "H10": {"Vzz_1e21_V_per_m2": 2.75, "asymmetry": 0.03, "isotope": "2H", "quadrupole_coupling_size_MHz": 0.19, "highest_NQR_line_MHz": 0.144}, "H11": {"Vzz_1e21_V_per_m2": 2.76, "asymmetry": 0.04, "isotope": "2H", "quadrupole_coupling_size_MHz": 0.19, "highest_NQR_line_MHz": 0.145}, "H12": {"Vzz_1e21_V_per_m2": 2.81, "asymmetry": 0.08, "isotope": "2H", "quadrupole_coupling_size_MHz": 0.194, "highest_NQR_line_MHz": 0.15}, "H13": {"Vzz_1e21_V_per_m2": 2.86, "asymmetry": 0.06, "isotope": "2H", "quadrupole_coupling_size_MHz": 0.198, "highest_NQR_line_MHz": 0.151}, "H14": {"Vzz_1e21_V_per_m2": 2.81, "asymmetry": 0.03, "isotope": "2H", "quadrupole_coupling_size_MHz": 0.194, "highest_NQR_line_MHz": 0.147}, "H15": {"Vzz_1e21_V_per_m2": 2.86, "asymmetry": 0.07, "isotope": "2H", "quadrupole_coupling_size_MHz": 0.197, "highest_NQR_line_MHz": 0.152}, "H16": {"Vzz_1e21_V_per_m2": 2.76, "asymmetry": 0.03, "isotope": "2H", "quadrupole_coupling_size_MHz": 0.191, "highest_NQR_line_MHz": 0.145}, "H17": {"Vzz_1e21_V_per_m2": 2.9, "asymmetry": 0.06, "isotope": "2H", "quadrupole_coupling_size_MHz": 0.2, "highest_NQR_line_MHz": 0.153}, "H18": {"Vzz_1e21_V_per_m2": 2.74, "asymmetry": 0.03, "isotope": "2H", "quadrupole_coupling_size_MHz": 0.189, "highest_NQR_line_MHz": 0.143}, "O": {"Vzz_1e21_V_per_m2": 17.1, "asymmetry": 0.7, "isotope": "17O", "quadrupole_coupling_size_MHz": 10.6, "highest_NQR_line_MHz": 2.95}, "N1": {"Vzz_1e21_V_per_m2": -7.33, "asymmetry": 0.41, "Vzz_axis": "at 90° to the line to its nearest atom, an H", "isotope": "14N", "quadrupole_coupling_size_MHz": 3.62, "highest_NQR_line_MHz": 3.09}, "N2": {"Vzz_1e21_V_per_m2": -9.23, "asymmetry": 0.04, "Vzz_axis": "at 87° to its shortest bond (to C)", "isotope": "14N", "quadrupole_coupling_size_MHz": 4.56, "highest_NQR_line_MHz": 3.47}, "S": {"Vzz_1e21_V_per_m2": 21.8, "asymmetry": 0.54, "isotope": "33S", "quadrupole_coupling_size_MHz": 36.5, "highest_NQR_line_MHz": 19.1}}}, "structure": {"cell": {"a": 8.613, "b": 9.254, "c": 10.414, "alpha": 65.94, "beta": 78.52, "gamma": 64.09}, "sites": [["C", "2i", 0.0363, 0.4644, 0.3127], ["C", "2i", 0.0367, 0.9353, 0.7046], ["C", "2i", 0.0971, 0.2907, 0.4269], ["C", "2i", 0.1065, 0.7095, 0.1646], ["C", "2i", 0.1236, 0.4538, 0.7366], ["C", "2i", 0.1898, 0.2774, 0.8473], ["C", "2i", 0.2336, 0.2832, 0.9803], ["C", "2i", 0.3208, 0.7694, 0.6443], ["C", "2i", 0.3353, 0.4424, 0.2922], ["C", "2i", 0.352, 0.1548, 0.7948], ["C", "2i", 0.3808, 0.7287, 0.7748], ["C", "2i", 0.3962, 0.4048, 0.4208], ["C", "2i", 0.4324, 0.7012, 0.5469], ["C", "2i", 0.4468, 0.3766, 0.195], ["H", "2i", -0.0041, 0.2422, 0.4547], ["H", "2i", 0.0282, 0.8282, 0.7994], ["H", "2i", 0.0871, 0.9886, 0.3462], ["H", "2i", 0.089, 0.0847, 0.9505], ["H", "2i", 0.0746, 0.0162, 0.7335], ["H", "2i", 0.1221, 0.3709, 0.0205], ["H", "2i", 0.1286, 0.298, 0.5202], ["H", "2i", 0.2125, 0.5175, 0.6954], ["H", "2i", 0.2135, 0.1982, 0.3954], ["H", "2i", 0.2769, 0.1547, 0.0627], ["H", "2i", 0.3385, 0.3274, 0.9545], ["H", "2i", 0.2972, 0.7781, 0.853], ["H", "2i", 0.3087, 0.4578, 0.4958], ["H", "2i", 0.3272, 0.1475, 0.6994], ["H", "2i", 0.3829, 0.7323, 0.4468], ["H", "2i", 0.3952, 0.0251, 0.8754], ["H", "2i", 0.3993, 0.4094, 0.0938], ["H", "2i", 0.4558, 0.1999, 0.7729], ["O", "2i", 0.1558, 0.873, 0.6038], ["N", "2i", 0.0547, 0.2095, 0.8807], ["N", "2i", 0.156, 0.544, 0.2601], ["S", "2i", 0.2444, 0.8105, 0.1092]], "relaxed_in": "r²SCAN+rVV10", "starting_structure": "a measured one from the Crystallography Open Database"}, "ground_state": {"method": "r²SCAN+rVV10", "program": "dft", "energy_above_hull_meV_per_atom": 169, "magnetic_order": "none"}, "notes_on_the_results": {"notes": ["By Löwdin's projections, N1's p orbital along the axis of Vzz holds 1.58 electrons, and the two across it 1.24 each on average; N2's p orbital along the axis of Vzz holds 1.59 electrons, and the two across it 1.18 each on average. These counts move charge from anions to cations, so they compare only between sites with like neighbours, and to about 0.03 electron. In our tests such counts followed large changes of a gradient, but not always those of about 10%.", "Where the asymmetry is near 1, Vzz's sign and axis say little.", "The remaining notes are on the crystal's structure and ground state.", "Its volume ends 5% smaller than in the measured structure from which it began. The calculation leaves out thermal and zero-point expansion."]}, "run_times": {"this_property": ["r²SCAN+rVV10 single point with electric field gradients (72 atoms, 60 k-points): 21 s on 16 vCPUs (AMD EPYC).", "r²SCAN+rVV10 single point (72 atoms, 60 k-points): 32 s on 16 vCPUs (AMD EPYC).", "Together these used 14 vCPU-minutes."]}}